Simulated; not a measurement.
{"formula": "Ba2InZrTe5", "space_group": "Cmc2_1", "property": "magnetic ground state among collinear orders", "method": {"name": "r²SCAN+rVV10", "program": "dft", "known_error": "On metals with no moment on V to Ni or in an f shell in our tests, it told rightly whether a magnet has a net moment or is an antiferromagnet in 4 of 7, gave moments to 7 of 18 that have no magnetic order, and made weak magnets' moments several times too large. Its competing phases and elements may have used any of our builds. Put on one zero, their energies agreed within 0.13 meV per atom in nine of ten, but about one magnetic run in fifty ended in another state."}, "notes": ["The moments are spins alone, and a site's is that within a sphere whose radius is about 0.4 of its atom's shortest bond.", "The values with spin–orbit coupling rest on a further run, with no atom moved and the spins started along c. All the others leave it out.", "r²SCAN+rVV10 can give a metal moments that are too large, or that the real one lacks, and can choose the wrong order."], "caution": "Some of these results are doubtful; see the notes after them.", "structure": {"cell": {"a": 4.518, "b": 19.964, "c": 14.024}, "sites": [["Ba", "4a", 0, 0.1194, 0], ["Ba", "4a", 0, 0.1362, 0.3796], ["In", "4a", 0, 0.4454, 0.2505], ["Zr", "4a", 0, 0.2116, 0.6697], ["Te", "4a", 0, 0.0536, 0.6321], ["Te", "4a", 0, 0.2906, 0.035], ["Te", "4a", 0, 0.3087, 0.3171], ["Te", "4a", 0, 0.3539, 0.6857], ["Te", "4a", 0, 0.4938, 0.9245]], "relaxed_in": "r²SCAN+rVV10", "starting_structure": "a calculated one from the Alexandria database"}, "values": {"magnetic_order": "antiferromagnetic", "kind_of_order_is_decided_in_this_method": true, "net_moment_μB_per_formula_unit": 0.0, "site_moments_μB": {"Zr": [0.48, -0.48]}, "with_spin_orbit": {"sizes_of_spin_moments_μB": {"Zr": 0.47}}, "without_it_on_the_same_k_points": {"sizes_of_spin_moments_μB": {"Zr": 0.47}}, "list_of_orders": [{"order": "the ground state's order (spins opposed in all of the Zr–Zr pairs at 4.56 Å, half at 7.49 Å and half at 10.23 Å)", "energy_meV_per_magnetic_atom": -7.1}, {"order": "spins opposed in none of the Zr–Zr pairs at 4.56 Å, all at 7.49 Å and all at 10.23 Å (0.6 μB on Zr)", "energy_meV_per_magnetic_atom": -2.2}, {"order": "spins opposed in none of the Zr–Zr pairs at 4.56 Å, all at 7.49 Å and none at 10.23 Å", "energy_meV_per_magnetic_atom": -1.3}, {"order": "spins opposed in none of the Zr–Zr pairs at 4.56 Å, half at 7.49 Å and all at 10.23 Å (0.6 μB on Zr)", "energy_meV_per_magnetic_atom": -0.6}, {"order": "parallel spins (0.6 μB on Zr)", "energy_meV_per_magnetic_atom": 0}]}, "ground_state": {"method": "r²SCAN+rVV10", "program": "dft", "energy_above_hull_meV_per_atom": 62}, "notes_on_the_results": {"notes": ["By their coarse meshes of k-points, the list's energies can be several meV off.", "Spins are opposed in all of the Zr–Zr pairs at 4.52 Å. The spins form (110) layers 1.9 to 2.5 Å apart, two up and two down.", "This is the lowest state found from eight collinear starts. The list's distances and energies, per Zr, are from rougher runs with fewer k-points, on the structure relaxed from parallel spins. With the two compared states relaxed and with the full k-points, this state lies 12.9 meV per Zr below parallel spins. The list leaves out further states, from −0.6 up."]}}